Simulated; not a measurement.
{"formula": "Sr3Ti2MoO9", "space_group": "C2/m", "property": "band gap", "method": {"name": "HSE06, without phonons or spin–orbit coupling", "program": "dft", "known_error": "In our one test on a magnet of a 4d or 5d metal HSE06's gap was about 2 eV wider than the measured one, and in 44 magnetic insulators of 3d metals it missed by 0.7 eV on average."}, "notes": ["Those differ slightly, which adds to the error of any difference between the runs, and can by itself fail a check.", "Whether the gap is direct is judged in the zone of the magnetic cell, which is twice as large as the crystal's primitive cell and folds its bands.", "An atomic sphere holds only a third to three quarters of a 4d or 5d ion's spin.", "The remaining notes are on the crystal's structure and ground state.", "The gap in r²SCAN+U may be too narrow, but a U on Mo or W can also open a gap in a crystal that is really a metal.", "r²SCAN+U can choose the wrong magnetic order, or give one to a crystal that really has none.", "With a U, an order of the d orbitals can distort a crystal far more than it really does."], "caution": "Some of these results are doubtful; see the notes after them.", "values": {"band_gap_eV": 0.65, "gap_type": "indirect", "least_direct_gap_eV": 0.68, "sizes_of_the_largest_moments_within_atomic_spheres_μB": {"Mo": 0.96}}, "structure": {"cell": {"a": 9.687, "b": 5.559, "c": 6.848, "beta": 90.68}, "sites": [["Sr", "2a", 0, 0, 0], ["Sr", "4i", 0.3334, 0, 0.6704], ["Ti", "4i", 0.3325, 0, 0.164], ["Mo", "2c", 0, 0, 0.5], ["O", "2b", 0, 0.5, 0], ["O", "4e", 0.25, 0.25, 0], ["O", "4i", 0.1739, 0, 0.3296], ["O", "8j", 0.0809, 0.2522, 0.6713]], "relaxed_in": "r²SCAN+U (U = 1.4 eV on Ti and 2.7 eV on Mo)", "starting_structure": "a calculated one from the Alexandria database"}, "ground_state": {"method": "r²SCAN+U", "program": "dft", "energy_above_hull_meV_per_atom": 7, "band_gap_eV": 0.56, "magnetic_order": "antiferromagnetic"}, "notes_on_the_results": {"notes": ["HSE06 can hold up moments and open a false gap in a compound of a 4d or 5d metal that is really a metal, as many ruthenates and molybdates are.", "The remaining notes are on the crystal's structure and ground state.", "The crystal's relaxation began in space group P-3m1 with 15 atoms in the primitive cell, and didn't keep that symmetry."]}, "run_times": {"this_property": ["HSE06 single point with band energies (30 atoms, 24 k-points, bands at 6 k-points, spin-polarised): 2.6 min on 16 vCPUs (AMD EPYC).", "PBEsol+U single point, 2 runs (30 atoms, 8 k-points, spin-polarised): 17 to 23 s each on 4 vCPUs (AMD EPYC).", "PBEsol+U search for the lowest filling of the orbitals (30 atoms, 8 k-points, spin-polarised, light settings): 2.1 min on 4 vCPUs (AMD EPYC).", "HSE06 single point with band energies (30 atoms, 24 k-points, bands at 6 k-points, spin-polarised): 14 min on 16 vCPUs (AMD EPYC).", "Together these used 4.6 vCPU-hours."]}}